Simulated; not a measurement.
{"formula": "KIr4O8", "space_group": "C2/m", "property": "plasma frequency and Fermi velocity", "method": {"name": "r²SCAN", "program": "The DFT code and BoltzTraP2 26.3.1", "known_error": "In our tests on 28 metals, its plasma frequencies missed the measured ones by 13% in the median and were mostly too high, most of all in the magnets Fe and FeSn, at 1.7 and 2.6 times the measured."}, "notes": ["BoltzTraP2 interpolated the bands from 522 irreducible k-points. The sums over the Fermi surface are at 300 K, without spin–orbit coupling. The plasma frequency is Drude's, unscreened. All electrons are taken to have one mean free path λ, which isn't calculated. Correlations that make electrons heavier are left out.", "These are the figures of the magnetic order that is given, and can change much with that order.", "The remaining notes are on the crystal's structure and ground state.", "A real form can lie above another if it is made at high pressure or temperature. DFT can also misrank two forms, as r²SCAN puts rutile above anatase, and hcp Co above bcc.", "Without a U, r²SCAN can turn an insulating oxide or halide with moments into a metal.", "The magnetic orders were compared without spin–orbit coupling, which is strong on Ir, and can change which is lowest.", "r²SCAN can give a metal moments that are too large, or that the real one lacks, and can choose the wrong order."], "caution": "The crystal's structure or ground state is in some doubt; see the notes after the results.", "structure": {"cell": {"a": 14.167, "b": 3.181, "c": 9.915, "beta": 133.33}, "sites": [["K", "2a", 0, 0, 0], ["Ir", "4i", 0.1632, 0, 0.8136], ["Ir", "4i", 0.3547, 0, 0.5223], ["O", "4i", 0.1462, 0, 0.6005], ["O", "4i", 0.1593, 0, 0.361], ["O", "4i", 0.2108, 0, 0.0595], ["O", "4i", 0.4539, 0, 0.2882]], "relaxed_in": "r²SCAN", "starting_structure": "a calculated one from the Materials Project"}, "values": {"plasma_frequency_eV": 1.11, "rms_fermi_velocity_1e5_m_per_s": 1.5, "resistivity_times_mean_free_path_1e-16_ohm_m2": 63.6, "lowest_plasma_frequency_eV": 0.4, "highest_plasma_frequency_eV": 1.43, "resistivity_times_mean_free_path_along_best_axis_1e-16_ohm_m2": 42.1, "resistivity_times_mean_free_path_along_worst_axis_1e-16_ohm_m2": 302}, "ground_state": {"method": "r²SCAN", "program": "dft", "energy_above_hull_meV_per_atom": 40, "magnetic_order": "antiferromagnetic", "kind_of_order_is_decided_in_this_method": false}, "notes_on_the_results": {"notes": ["The plasma frequency is 1.43 eV along b, 1.23 along a and 0.40 normal to the ab plane, with a root mean square of 1.11. On their own k-mesh, these sums have 0.26 states per eV and atom at the Fermi level.", "The resistivity times λ is 42.1 × 10⁻¹⁶ Ω m² along b, 49.7 at 2° from a and 302 at 2° from the normal to the ab plane, with a harmonic mean of 63.6.", "The remaining notes are on the crystal's structure and ground state.", "Another structure of this formula, a measured one (COD 4338122) in space group I4/m, lies 25 meV per atom below the crystal.", "The magnetic order is undecided, since the lowest states are too close to rank with confidence.", "Spin–orbit coupling takes the ground state's density of states at the Fermi level from 0.28 to 0.49 per eV per atom.", "Spin–orbit coupling takes the ground state's largest spin moment from 0.31 to 0.14 μB."]}, "run_times": {"this_property": ["r²SCAN single point with band energies, 5 runs (26 atoms, 324 k-points, spin-polarised): from 48 s (bands at 88 k-points) to 2.2 min (bands at 522 k-points) on 16 vCPUs (AMD EPYC), summing to 6.7 min.", "BoltzTraP2, band interpolation and Boltzmann transport, 3 runs (26 atoms, 14 bands): from 3 s (88 irreducible k-points) to 4 s (522 irreducible k-points) on 4 vCPUs (Intel Xeon), summing to 10 s.", "Together these used 1.8 vCPU-hours."]}}